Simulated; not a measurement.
{"formula": "BaScZn2", "space_group": "P4/mmm", "property": "Bader charges", "method": {"name": "r²SCAN, with Bader's analysis of the density", "program": "our DFT code", "known_error": "In our tests on over 100 crystals, our DFT code's and VASP's mean charges of an element differed by 0.01 e in the median, and by about 0.3 e at most, in perchlorates, where our DFT code's match a calculation with all the electrons."}, "notes": ["A Bader charge is not an oxidation state: in a salt it's usually smaller, and in an alloy it also counts how the atoms share the space.", "Our own script averages the atoms' charges, and gives any maximum of the density on a bond between two like atoms of a non-metal or metalloid to those atoms.", "Electrons between the atoms, as in an electride, count as an atom's unless the density has a maximum there."], "values": {"mean_charges_e": {"Ba": 0.98, "Sc": 1.43, "Zn": -1.21}, "mean_basin_volumes_Å3": {"Ba": 28.7, "Sc": 13.2, "Zn": 28.2}}, "structure": {"cell": {"a": 3.586, "c": 7.644}, "sites": [["Ba", "1a", 0, 0, 0], ["Sc", "1b", 0, 0, 0.5], ["Zn", "2h", 0.5, 0.5, 0.321]], "relaxed_in": "r²SCAN", "starting_structure": "a calculated one from the Alexandria database"}, "ground_state": {"method": "r²SCAN", "program": "our DFT code", "energy_above_hull_meV_per_atom": 96, "magnetic_order": "none"}, "run_times": {"this_property": ["Our DFT code, r²SCAN single point with Bader charges (4 atoms, 2,028 k-points): 17 s on 4 vCPUs (AMD EPYC)."]}}